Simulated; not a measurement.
{"property": "energy of a planar fault", "host": "Cu3Pt", "host_structure": "L1₂", "fault": "antiphase boundary on (0 0 1), with a shift of 1/2[1 1 0]", "series": ["The antiphase boundary on (0 0 1), with a shift of 1/2[1 1 0] in L1₂ crystals", "Planar faults in L1₂ Cu3Pt"], "definition": "The energy is the excess over the perfect crystal, for each unit of the fault's area. A negative energy means that the faulted crystal lies below the perfect one.", "method": "r²SCAN, with plane waves and PAW, in a periodic cell of 28 atoms with no vacuum, and one fault in its 26 Å. The learned potential PET-MAD relaxed 4 shaken starts, and 4 in cells doubled in the plane. r²SCAN relaxed the ideal structure, the potential's lowest and a shake of the best, with the atoms and the cell's third vector free. No atom was added or removed. The plane waves faded out smoothly about a cutoff of 570 eV, with Gaussian smearing of 0.2 eV, and energies are taken to zero width. It was relaxed on 11×11×2 (generalised) k-points, and its energy is on 22×22×4 (generalised). The DFT code's search for lower electronic states ran on each final structure, and included magnetic ones. PBEsol, RPBE and LDA repeated it as single points on r²SCAN's structures, at 360, 360 and 360 eV. The structures were scaled by 0.995 for PBEsol, 1.022 for RPBE and 0.985 for LDA, which brings the pure host to that functional's own volume. There is no spin–orbit coupling, and no vibration or temperature. Neighbours are listed out to 3.18 Å, or to 1.22 times the nearest one's distance if that is more.", "known_errors": "This method missed its check against measurements. On 15 faults in eight ordered metals the median error was 41% (57 mJ/m²), 13 were too high, seven of them twofold or more, and only 52 of 75 pairs were in the right order. Cells half as long again moved 14 faults' energies by 1.2 mJ/m² (0.5%) on average, and at most by 9 (2.5%). A search with about three times the starts changed none of 19 boundaries drawn at random. A metal's expansion is an estimate, corrected by the finer mesh's stress and a guessed stiffness, and can differ by 0.05 Å from its relaxed structure's.", "fault_energy_mJ_per_m2": {"r2SCAN": -15.2, "PBEsol": -10.2, "RPBE": -13.8, "LDA": -10.1}, "agreement": "The methods agree on the sign. They span 5.1, or 41% of their mean size.", "at_the_fault_r2SCAN": {"energy_for_each_cell_of_the_plane_meV": -12.8, "area_of_that_cell_ang2": 13.57, "on_the_coarser_mesh_mJ_per_m2": -25.4, "expansion_along_the_normal_ang": -0.03, "nearest_inequivalent_atoms": [{"element": "Cu", "height_ang": -4.59, "neighbours_ang": "8 Cu at 2.603, 4 Pt at 2.605", "bader_charge_e": 0.22}, {"element": "Pt", "height_ang": -4.59, "neighbours_ang": "8 Cu at 2.603, 4 Cu at 2.606", "bader_charge_e": -0.68}, {"element": "Cu", "height_ang": -2.75, "neighbours_ang": "4 Pt at 2.601, 8 Cu at 2.604", "bader_charge_e": 0.23}, {"element": "Pt", "height_ang": -0.92, "neighbours_ang": "8 Cu at 2.599, 4 Cu at 2.605", "bader_charge_e": -0.69}, {"element": "Cu", "height_ang": -0.91, "neighbours_ang": "4 Cu at 2.596, 4 Cu at 2.603, 4 Pt at 2.605", "bader_charge_e": 0.23}, {"element": "Cu", "height_ang": 0.92, "neighbours_ang": "4 Cu at 2.596, 4 Pt at 2.598, 4 Cu at 2.605", "bader_charge_e": 0.23}, {"element": "Cu", "height_ang": 2.75, "neighbours_ang": "4 Cu at 2.596, 4 Cu at 2.603, 4 Pt at 2.605", "bader_charge_e": 0.23}, {"element": "Pt", "height_ang": 2.75, "neighbours_ang": "8 Cu at 2.599, 4 Cu at 2.605", "bader_charge_e": -0.69}, {"element": "Cu", "height_ang": 4.58, "neighbours_ang": "4 Pt at 2.601, 8 Cu at 2.604", "bader_charge_e": 0.23}]}, "starts_on_the_coarser_mesh_r2SCAN": [{"start": "the ideal structure", "atoms": 28, "energy_mJ_per_m2": -25.4, "sideways_move_from_the_ideal_ang": 0.0, "ended": "as the one given"}, {"start": "the potential's lowest", "atoms": 28, "energy_mJ_per_m2": -25.3, "sideways_move_from_the_ideal_ang": 0.0}, {"start": "a shake of the best", "atoms": 28, "energy_mJ_per_m2": -25.4, "sideways_move_from_the_ideal_ang": 0.0}], "perfect_crystal_r2SCAN": {"space_group": "Pm-3m (221)", "unstrained_cell_to_which_the_indices_refer": {"a_ang": 3.684, "b_ang": 3.684, "c_ang": 3.684, "alpha": 90.0, "beta": 90.0, "gamma": 90.0}, "bulk_modulus_at_fixed_shape_and_sites_GPa": 189, "atoms": [{"element": "Cu", "neighbours_ang": "8 Cu at 2.605, 4 Pt at 2.605", "bader_charge_e": 0.23}, {"element": "Pt", "neighbours_ang": "12 Cu at 2.605", "bader_charge_e": -0.68}]}, "structure_r2SCAN": {"space_group": "I4/mmm (139)", "cell_ang": [[3.684, 0.0, 0.0], [0.0, 3.684, 0.0], [-1.842, -1.842, 25.751]], "atoms_ang": ["Cu 0.000 1.842 0.940", "Cu 1.842 0.000 0.940", "Cu 1.842 1.842 2.782", "Pt 0.000 0.000 2.783", "Cu 0.000 1.842 4.625", "Cu 1.842 0.000 4.625", "Cu 1.842 1.842 6.463", "Pt 0.000 0.000 6.468", "Cu 0.000 1.842 8.305", "Cu 1.842 0.000 8.305", "Cu 1.842 1.842 10.144", "Pt 0.000 0.000 10.141", "Cu 1.842 0.000 11.973", "Cu 0.000 1.842 11.973", "Cu 0.000 0.000 13.802", "Pt 1.842 1.842 13.806", "Cu 1.842 0.000 15.642", "Cu 0.000 1.842 15.642", "Cu 0.000 0.000 17.484", "Pt 1.842 1.842 17.478", "Cu 1.842 0.000 19.322", "Cu 0.000 1.842 19.322", "Cu 0.000 0.000 21.165", "Pt 1.842 1.842 21.164", "Cu 1.842 0.000 23.007", "Cu 0.000 1.842 23.007", "Cu 0.000 0.000 24.849", "Pt 1.842 1.842 24.849"]}, "run_times": ["r²SCAN relaxation of the perfect crystal, in the DFT code (4 atoms): 32 s on 8 vCPUs (AMD EPYC).", "a search of a boundary's structures on the learned potential PET-MAD (28 atoms): 38 s on 16 vCPUs (Intel Xeon).", "r²SCAN relaxation of a fault, with single points of it and of the perfect crystal, in the DFT code, in which at least one calculation stopped for want of memory (28 atoms): 1,960 s on 16 vCPUs (AMD EPYC 9755).", "PBEsol search for the perfect crystal's volume, in the DFT code (4 atoms): 16 s on 8 vCPUs (Intel Xeon).", "PBEsol single points on r²SCAN's structures, in the DFT code (28 atoms): 321 s on 16 vCPUs (Intel Xeon 6975P-C).", "RPBE search for the perfect crystal's volume, in the DFT code (4 atoms): 22 s on 8 vCPUs (Intel Xeon).", "RPBE single points on r²SCAN's structures, in the DFT code (28 atoms): 159 s on 32 vCPUs (AMD EPYC).", "LDA search for the perfect crystal's volume, in the DFT code (4 atoms): 14 s on 8 vCPUs (Intel Xeon).", "LDA single points on r²SCAN's structures, in the DFT code (28 atoms): 820 s on 16 vCPUs (Intel Xeon 6975P-C)."]}